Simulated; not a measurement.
{"formula": "HfNi2B2", "space_group": "I4/mmm", "property": "electric field gradients and quadrupole couplings", "method": {"name": "r²SCAN", "program": "our DFT code", "known_error": "In our tests on 74 crystals, 83 quadrupole couplings of various elements lay typically 10% from the measured ones, and within 25% four times in five, though small ones can be far off."}, "notes": ["The gradients are for atoms at rest. Vzz is the tensor's principal value of largest size. A coupling is the size of eQVzz/h, for the isotope's tabulated quadrupole moment Q (Stone, IAEA, INDC(NDS)-0833, 2021).", "Spin–orbit coupling is left out, which can move the gradients at and beside Hf. In our tests it moved some heavy elements' by next to nothing, and Bi's in Bi₂Se₃ by over half.", "The gradient at Ni is less sure than the known error says. In our repeats of gradients over 0.3 × 10²¹ V/m² that passed our other checks, our DFT code's and VASP's sizes differed by over a quarter at 17 of 48 sites of Ni and 12 of 44 of Ir, against 4% of all others."], "caution": "Some of these results are doubtful; see the notes after them.", "structure": {"cell": {"a": 3.406, "c": 8.703}, "sites": [["Hf", "2a", 0, 0, 0], ["Ni", "4d", 0, 0.5, 0.25], ["B", "4e", 0, 0, 0.3986]], "relaxed_in": "r²SCAN", "starting_structure": "a calculated one from the Alexandria database"}, "values": {"sites": {"Hf": {"Vzz_1e21_V_per_m2": -0.75, "asymmetry": 0.0, "isotope": "177Hf", "quadrupole_coupling_size_MHz": 61.0, "highest_NQR_line_MHz": 13.1}, "Ni": {"Vzz_1e21_V_per_m2": 0.53, "asymmetry": 0.0, "isotope": "61Ni", "quadrupole_coupling_size_MHz": 2.06, "highest_NQR_line_MHz": 1.03}, "B": {"Vzz_1e21_V_per_m2": -0.21, "asymmetry": 0.0, "Vzz_axis": "along c (towards a neighbouring B)", "isotope": "11B", "quadrupole_coupling_size_MHz": 0.21, "highest_NQR_line_MHz": 0.105}}}, "ground_state": {"method": "r²SCAN", "program": "our DFT code", "energy_above_hull_meV_per_atom": 32, "magnetic_order": "none"}, "notes_on_the_results": {"notes": ["By Löwdin's projections, B's p orbital along the axis of Vzz holds 0.94 electrons, and the two across it 0.95 each on average. These counts move charge from anions to cations, so they compare only between sites with like neighbours, and to about 0.03 electron. In our tests an imbalance of under 0.2 electron followed the gradient poorly.", "At Hf and Ni, a coarser mesh of k-points may change the gradient by up to a quarter, or by 0.04 × 10²¹ V/m² where it is small."]}, "run_times": {"this_property": ["Our DFT code, r²SCAN single point with electric field gradients, 2 runs (5 atoms): 15 s (4,000 k-points) and 23 s (7,776 k-points) on 4 vCPUs (AMD EPYC).", "Our DFT code, r²SCAN single point (5 atoms, 1,600 k-points): 10 s on 4 vCPUs (AMD EPYC).", "Together these used 3.2 vCPU-minutes."]}}